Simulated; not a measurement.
{"formula": "AuSb2", "space_group": "Pa-3", "property": "electric field gradients and quadrupole couplings", "method": {"name": "r²SCAN", "program": "dft", "known_error": "These runs use's own PAW data, which differ from the ground state's."}, "notes": ["The gradients are for atoms at rest. Vzz is the tensor's principal value of largest size. A coupling is the size of eQVzz/h, for the isotope's tabulated quadrupole moment Q (Stone, IAEA, INDC(NDS)-0833, 2021).", "Spin–orbit coupling is left out, which can move the gradients at and beside Au and Sb. In our tests it moved some heavy elements' by next to nothing, and Bi's in Bi₂Se₃ by over half."], "caution": "Some of these results are doubtful; see the notes after them.", "structure": {"cell": {"a": 6.734}, "sites": [["Au", "4a", 0, 0, 0], ["Sb", "8c", 0.3764, 0.3764, 0.3764]], "relaxed_in": "r²SCAN", "starting_structure": "a measured one from the Crystallography Open Database"}, "values": {"sites": {"Au": {"Vzz_1e21_V_per_m2": -1.28, "asymmetry": 0.0, "Vzz_axis": "along ⟨111⟩", "isotope": "197Au", "quadrupole_coupling_size_MHz": 16.9, "highest_NQR_line_MHz": 8.46}, "Sb": {"Vzz_1e21_V_per_m2": -2.64, "asymmetry": 0.0, "isotope": "121Sb", "quadrupole_coupling_size_MHz": 34.7, "highest_NQR_line_MHz": 10.4}}}, "ground_state": {"method": "r²SCAN", "program": "dft", "energy_above_hull_meV_per_atom": 0, "magnetic_order": "none"}, "notes_on_the_results": {"notes": ["At Au, a coarser mesh of k-points changes the gradient by 12%.", "Among the atoms of Au, Vzz lies along 4 different directions.", "By Löwdin's projections in the DFT code, Au's d orbitals hold 9.54 electrons, and dxy + dx²−y² − (dxz + dyz)/2 − dz² is −0.03, with z along the axis of Vzz. These counts move charge from anions to cations, so they compare only between sites with like neighbours, and to about 0.03 electron. A positive imbalance makes Vzz more positive, but uneven p orbitals, which aren't counted, often outweigh it.", "The gradient at Au is less sure than the known error says. Those of linear gold(I) were 11 to 38% too small, and those of square-planar gold(III) up to 1.9 mm/s off, most of all where the measured one is near zero.", "At Sb, a coarser mesh of k-points may change the gradient by up to a quarter, or by 0.04 × 10²¹ V/m² where it is small."]}, "run_times": {"this_property": ["r²SCAN single point with electric field gradients (12 atoms, 686 k-points): 54 s on 4 vCPUs (Intel Xeon).", "r²SCAN single point with electric field gradients on a coarser k-mesh as a check (12 atoms, 432 k-points): 26 s on 4 vCPUs (Intel Xeon).", "r²SCAN single point (12 atoms, 432 k-points): 34 s on 4 vCPUs (AMD EPYC).", "Together these used 7.6 vCPU-minutes."]}}